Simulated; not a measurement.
{"formula": "TlEu2Se3", "space_group": "Immm", "property": "band gap", "method": {"name": "HSE06, without phonons or spin–orbit coupling", "program": "dft", "known_error": "In our tests HSE06 left no gap in two magnets that are measured to have one of about 1 eV or more."}, "notes": ["The calculation keeps the crystal's symmetry, so it could miss a gap that needs orbitals or charges to order, or atoms to pair.", "The remaining notes are on the crystal's structure and ground state.", "r²SCAN puts Eu's filled 4f levels too high, which narrows the gap of a compound of divalent Eu or closes it, and its volume can be 5% too small."], "caution": "The crystal's structure or ground state is in some doubt; see the notes after the results.", "structure": {"cell": {"a": 4.326, "b": 6.03, "c": 13.277}, "sites": [["Tl", "2a", 0, 0, 0], ["Eu", "4i", 0, 0, 0.3359], ["Se", "2d", 0.5, 0, 0.5], ["Se", "4j", 0.5, 0, 0.1831]], "relaxed_in": "r²SCAN+rVV10", "starting_structure": "a guess, made by putting other elements into another crystal's structure, and relaxing or resizing it with learned potentials"}, "values": {"band_gap_eV": 0.0}, "ground_state": {"method": "r²SCAN+rVV10", "program": "dft", "energy_above_hull_meV_per_atom": 5, "band_gap_eV": 0.0, "band_gap_with_spin_orbit_eV": 0.0, "magnetic_order": "ferromagnetic", "kind_of_order_is_decided_in_this_method": false}, "notes_on_the_results": {"notes": ["Neither spin has a gap at the Fermi level in HSE06.", "The remaining notes are on the crystal's structure and ground state.", "The magnetic order is undecided, since the lowest states are too close to rank with confidence.", "r²SCAN+rVV10 can choose the wrong magnetic order in a metal."]}, "run_times": {"this_property": ["HSE06 single point with band energies, 2 runs (6 atoms, 135 k-points, bands at 14 k-points, spin-polarised): 93 s to 2.4 min each on 16 vCPUs (Intel Xeon).", "PBEsol+U single point, 2 runs (6 atoms, 16 k-points, spin-polarised): 7 s each on 4 vCPUs (Intel Xeon).", "PBEsol+U search for the lowest filling of the orbitals (6 atoms, 16 k-points, spin-polarised, light settings): 12 s on 4 vCPUs (Intel Xeon).", "Together these used 64 vCPU-minutes."]}}